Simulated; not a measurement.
{"formula": "Mn12Rh4N", "space_group": "P2/m", "property": "electric field gradients and quadrupole couplings", "method": {"name": "r²SCAN", "program": "dft", "known_error": "In our tests on 74 crystals, none a known magnet or with a U, 83 quadrupole couplings lay typically 10% from the measured ones, but small ones can be far off, and in four salts with nearly degenerate d orbitals Fe's Mössbauer splittings were mostly 1.6 to 3 times too large."}, "notes": ["The gradients are for atoms at rest. Vzz is the tensor's principal value of largest size. A coupling is the size of eQVzz/h, for the isotope's tabulated quadrupole moment Q (Stone, IAEA, INDC(NDS)-0833, 2021). A site's number counts its element's sites in the structure's order.", "The gradients are those of the magnetic state, whose order, uneven filling of the orbitals or slight distortion can give a site a gradient or an asymmetry that the structure's symmetry forbids. Where it makes a site's atoms differ, the largest is given. An NQR line leaves out the hyperfine field of that order, which would split it.", "The remaining notes are on the crystal's structure and ground state.", "r²SCAN can give a metal moments that are too large, or that the real one lacks, and can choose the wrong order.", "r²SCAN's large moments on Mn made several metals' volumes over 5% too large in our tests."], "caution": "Some of these results are doubtful; see the notes after them.", "structure": {"cell": {"a": 4.442, "b": 5.717, "c": 9.115, "beta": 89.1}, "sites": [["Mn", "2m", 0.2765, 0, 0.833], ["Mn", "2n", 0.246, 0.5, 0.3403], ["Mn", "4o", 0.2522, 0.2565, 0.6015], ["Mn", "4o", 0.2401, 0.248, 0.1037], ["Rh", "2m", 0.2448, 0, 0.3622], ["Rh", "2n", 0.2706, 0.5, 0.8538], ["N", "1a", 0, 0, 0]], "relaxed_in": "r²SCAN", "starting_structure": "a calculated one from the Alexandria database"}, "values": {"sites": {"Mn1": {"Vzz_1e21_V_per_m2": -5.57, "asymmetry": 0.01, "Vzz_axis": "towards a neighbouring N", "isotope": "55Mn", "quadrupole_coupling_size_MHz": 44.5, "highest_NQR_line_MHz": 13.3}, "Mn2": {"Vzz_1e21_V_per_m2": -0.95, "asymmetry": 0.74, "Vzz_axis": "towards a neighbouring Rh", "isotope": "55Mn", "quadrupole_coupling_size_MHz": 7.59, "highest_NQR_line_MHz": 2.1}, "Mn3": {"Vzz_1e21_V_per_m2": 2.45, "asymmetry": 0.62, "Vzz_axis": "at 15° to its shortest bond (to Mn)", "isotope": "55Mn", "quadrupole_coupling_size_MHz": 19.5, "highest_NQR_line_MHz": 5.5}, "Mn4": {"Vzz_1e21_V_per_m2": -3.52, "asymmetry": 0.28, "Vzz_axis": "at 12° to its shortest bond (to N)", "isotope": "55Mn", "quadrupole_coupling_size_MHz": 28.1, "highest_NQR_line_MHz": 8.31}, "Rh1": {"Vzz_1e21_V_per_m2": 1.94, "asymmetry": 0.79}, "Rh2": {"Vzz_1e21_V_per_m2": 1.5, "asymmetry": 0.86}, "N": {"Vzz_1e21_V_per_m2": 0.36, "asymmetry": 0.94, "isotope": "14N", "quadrupole_coupling_size_MHz": 0.177, "highest_NQR_line_MHz": 0.174}}}, "ground_state": {"method": "r²SCAN", "program": "dft", "energy_above_hull_meV_per_atom": 15, "magnetic_order": "ferrimagnetic"}, "notes_on_the_results": {"notes": ["By Löwdin's projections, Mn1's d orbitals hold 5.55 electrons, and dxy + dx²−y² − (dxz + dyz)/2 − dz² is −0.02, with z along the axis of Vzz; Mn3's d orbitals hold 5.55 electrons, and dxy + dx²−y² − (dxz + dyz)/2 − dz² is 0.00, with z along the axis of Vzz; Mn4's d orbitals hold 5.53 electrons, and dxy + dx²−y² − (dxz + dyz)/2 − dz² is +0.01, with z along the axis of Vzz. These counts move charge from anions to cations, so they compare only between sites with like neighbours, and to about 0.03 electron. A positive imbalance makes Vzz more positive, but uneven p orbitals, which aren't counted, often outweigh it.", "At Rh1, Rh2 and N, a coarser mesh of k-points may change the gradient by up to a quarter, or by 0.04 × 10²¹ V/m² where it is small.", "Where the asymmetry is near 1, Vzz's sign and axis say little."]}, "run_times": {"this_property": ["r²SCAN single point with electric field gradients, 2 runs (17 atoms, spin-polarised): 1.7 min (800 k-points) and 3.0 min (378 k-points) on 16 vCPUs.", "r²SCAN single point (17 atoms, 378 k-points, spin-polarised): 2.5 min on 16 vCPUs (Intel Xeon).", "Together these used 1.9 vCPU-hours."]}}